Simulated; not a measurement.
{"conductor": "Rh (fcc)", "boundary": "Σ3 (111)[1-10] symmetric tilt boundary (the coherent twin)", "disorientation_deg": 60.0, "guest": "P", "series": ["The resistance that guests add to the Σ3 (111)[1-10] symmetric tilt boundary of Rh (fcc)", "The resistance that P adds to conductors' grain boundaries"], "method": "Landauer transmission at zero bias between two semi-infinite perfect crystals, from plane-wave PAW DFT in our DFT code, in r²SCAN, PBEsol and LAK (the meta-GGA of Lebeda, Aschebrock and Kümmel), all on one structure. The junction's potential comes from a slab of 69 atoms, with about 15 Å or more of each crystal, k-points that span 38 Å or more, a Gaussian smearing of 0.1 eV and no search for lower electronic states. Each crystal's potential comes from a bulk run of its own. The plane waves fade out smoothly around 450 eV in r²SCAN, 360 eV in PBEsol and 570 eV in LAK. The conductance per area, G, is averaged over the electrons' energies at 300 K, with the atoms at rest, and is summed over 746 inequivalent k-points in r²SCAN, which the program refined. With G₁ and G₂ the perfect crystals' ballistic conductances, the specific resistance is 1/G − (1/G₁ + 1/G₂)/2, a formula that takes the arriving electrons' directions to be randomised. 1 fΩ m² is 10⁻¹⁵ Ω m². Those sizes and methods are of the cell with 5.33 guests per nm². The clean boundary has the same cutoffs, in its own repeat.", "structure_found_by": "The clean boundary is flat, ordered and at 0 K. 3,485 trials on interatomic potentials, ranked by the learned potential PET-MAD, proposed its forms. r²SCAN relaxed the best in a periodic bicrystal, whose boundaries are about 13 Å apart, and this is the lowest that ended soundly, or the simplest that ties with it. It was then set between two perfect crystals at r²SCAN's lattice, which were held at the offset of that bicrystal's grains, and r²SCAN relaxed the 20 Å between them again, in a slab with about 7 Å or more of each. At 1.33 guests per nm², a learned potential proposed the guest's sites, r²SCAN relaxed 4 of them, and the lowest sound one was taken. Each denser cell starts from that site in a smaller repeat, with no new search, so it needn't be the lowest form at its coverage, and whether it would form wasn't calculated. Every cell was relaxed as a bicrystal with guests at one of its two boundaries, whose grains could part and slide, and then between perfect crystals as the clean one was. The guests are an ordered array, and not a random one. The dilute guest had no moment over 0.1 μB, so no cell has spin.", "tests": "On 15 ordered grain boundaries in 11 conductors, 25 Å of each crystal in the slab changed the resistance by at most 0.5%. Relaxing a region about 10 Å thicker around each of those boundaries changed its resistance by at most 2%. As a second code, SIESTA with TBtrans repeated 200 of our smaller ordered boundaries in PBEsol, on the same structures and by the same formula. Of those, 95 had a guest, and 183 were drawn at random. It gave no result on 2 more. Our DFT code's whole resistance differed from SIESTA's by a median 1.3%, and by at most 20%. In seven null tests, in which the guest was the host's own atom in a shaken supercell, the resistance came within 1.5% of the clean boundary's, and our margin for a real change is twice that. Without the refined run, what the guests add in the main method moved by a median 0.2% of the clean boundary's resistance, and by at most 3%, in 51 cells of 19 cases. A null test at copper's coherent twin was then 3.6% off, so without that run the margin is 7% at a boundary that reflects under a tenth.", "lab_check": "We found no usable measurement of what a known amount of an impurity adds to a boundary's resistance. On elemental metals' clean boundaries this method missed its lab check, as in earlier studies, since real polycrystals resisted up to several times as much.", "the_dilute_site": {"about": "In r²SCAN, PBEsol and RPBE, on r²SCAN's structures, scaled to each method's lattice, at a fixed length and at 0 K. A negative energy favours the boundary over the guest's lowest site in the bulk. In 20 tests, twice the area moved such an energy by about 0.04 eV on average (3 to 6% of the mean size), and by 0.2 eV at most. The lab check above isn't of these energies.", "sort": "in place of Rh", "distance_from_the_boundary's_plane_A": 0.09, "segregation_energy_eV": {"r²SCAN": -0.07, "PBEsol": -0.09, "RPBE": -0.07}}, "by_coverage": [{"guests_per_nm2": 1.33, "guests'_spacing_along_their_rows_and_between_those_A": [9.3, 8.1], "doubts": ["Some of these results are doubtful; see the notes after them."], "results": {"r²SCAN": {"specific_resistance_fOhm_m2": 0.156, "conductance_per_fOhm_m2": 1.645, "perfect_crystal's_ballistic_conductance_per_fOhm_m2": 2.21, "percent_of_channels_reflected": 25.7, "program's_estimate_of_the_k_sum's_error_in_the_conductance_percent": 0.6}, "PBEsol": {"specific_resistance_fOhm_m2": 0.16, "conductance_per_fOhm_m2": 1.627, "perfect_crystal's_ballistic_conductance_per_fOhm_m2": 2.2, "percent_of_channels_reflected": 26.1, "program's_estimate_of_the_k_sum's_error_in_the_conductance_percent": 0.7}, "LAK": {"specific_resistance_fOhm_m2": 0.15, "conductance_per_fOhm_m2": 1.674, "perfect_crystal's_ballistic_conductance_per_fOhm_m2": 2.24, "percent_of_channels_reflected": 25.2, "program's_estimate_of_the_k_sum's_error_in_the_conductance_percent": 0.9}}, "clean_boundary's_specific_resistance_fOhm_m2": {"r²SCAN": 0.0737, "PBEsol": 0.0779, "LAK": 0.0672}, "added_resistance_fOhm_m2": {"r²SCAN": 0.0823, "PBEsol": 0.0825, "LAK": 0.0831}, "added_as_percent_of_the_clean": {"r²SCAN": 112, "PBEsol": 106, "LAK": 124}, "agreement": "All 3 methods with a value have it raise the resistance, by 106% to 124%.", "in_r²SCAN": {"guest's_neighbours_within_1.25_times_its_shortest_bonds_A": {"Rh": [2.49, 2.49, 2.59, 2.59, 2.62, 2.62, 2.68, 2.68, 2.78, 2.81, 2.86, 2.86]}, "widening_over_the_clean_boundary_A": -0.01, "grains'_slide_from_the_start_A": 0.0, "largest_change_in_a_distance_under_3.5_A_from_the_start_A": 0.01, "guest's_Bader_charge_e": -0.09}, "notes_on_the_results": {"doubts": ["In r²SCAN and PBEsol and LAK this cell or the clean one lacks the second, refined self-consistent run, so their difference is less sure."]}}, {"guests_per_nm2": 3.2, "guests'_spacing_along_their_rows_and_between_those_A": [4.7, 6.7], "doubts": ["Some of these results are doubtful; see the notes after them."], "results": {"r²SCAN": {"specific_resistance_fOhm_m2": 0.293, "conductance_per_fOhm_m2": 1.342, "perfect_crystal's_ballistic_conductance_per_fOhm_m2": 2.21, "percent_of_channels_reflected": 39.4, "program's_estimate_of_the_k_sum's_error_in_the_conductance_percent": 0.7}, "PBEsol": {"specific_resistance_fOhm_m2": 0.298, "conductance_per_fOhm_m2": 1.329, "perfect_crystal's_ballistic_conductance_per_fOhm_m2": 2.2, "percent_of_channels_reflected": 39.6, "program's_estimate_of_the_k_sum's_error_in_the_conductance_percent": 0.7}, "LAK": {"specific_resistance_fOhm_m2": 0.29, "conductance_per_fOhm_m2": 1.357, "perfect_crystal's_ballistic_conductance_per_fOhm_m2": 2.24, "percent_of_channels_reflected": 39.3, "program's_estimate_of_the_k_sum's_error_in_the_conductance_percent": 0.7}}, "clean_boundary's_specific_resistance_fOhm_m2": {"r²SCAN": 0.0737, "PBEsol": 0.0779, "LAK": 0.0672}, "added_resistance_fOhm_m2": {"r²SCAN": 0.22, "PBEsol": 0.22, "LAK": 0.222}, "added_as_percent_of_the_clean": {"r²SCAN": 298, "PBEsol": 282, "LAK": 331}, "agreement": "All 3 methods with a value have it raise the resistance, by 282% to 331%.", "in_r²SCAN": {"guest's_neighbours_within_1.25_times_its_shortest_bonds_A": {"Rh": [2.51, 2.51, 2.57, 2.59, 2.68, 2.68, 2.69, 2.7, 2.7, 2.7, 2.85, 2.86]}, "widening_over_the_clean_boundary_A": -0.03, "grains'_slide_from_the_start_A": 0.0, "largest_change_in_a_distance_under_3.5_A_from_the_start_A": 0.17, "guest's_Bader_charge_e": -0.1}, "notes_on_the_results": {"doubts": ["In r²SCAN and PBEsol and LAK this cell or the clean one lacks the second, refined self-consistent run, so their difference is less sure."]}}, {"guests_per_nm2": 5.33, "guests'_spacing_along_their_rows_and_between_those_A": [4.7, 4.0], "doubts": ["Some of these results are doubtful; see the notes after them."], "results": {"r²SCAN": {"specific_resistance_fOhm_m2": 0.329, "conductance_per_fOhm_m2": 1.282, "perfect_crystal's_ballistic_conductance_per_fOhm_m2": 2.22, "percent_of_channels_reflected": 42.2, "program's_estimate_of_the_k_sum's_error_in_the_conductance_percent": 0.9}, "PBEsol": {"specific_resistance_fOhm_m2": 0.333, "conductance_per_fOhm_m2": 1.272, "perfect_crystal's_ballistic_conductance_per_fOhm_m2": 2.21, "percent_of_channels_reflected": 42.4, "program's_estimate_of_the_k_sum's_error_in_the_conductance_percent": 0.8}, "LAK": {"specific_resistance_fOhm_m2": 0.325, "conductance_per_fOhm_m2": 1.294, "perfect_crystal's_ballistic_conductance_per_fOhm_m2": 2.23, "percent_of_channels_reflected": 42.0, "program's_estimate_of_the_k_sum's_error_in_the_conductance_percent": 0.8}}, "clean_boundary's_specific_resistance_fOhm_m2": {"r²SCAN": 0.0737, "PBEsol": 0.0779, "LAK": 0.0672}, "added_resistance_fOhm_m2": {"r²SCAN": 0.256, "PBEsol": 0.255, "LAK": 0.257}, "added_as_percent_of_the_clean": {"r²SCAN": 347, "PBEsol": 328, "LAK": 383}, "agreement": "All 3 methods with a value have it raise the resistance, by 328% to 383%.", "in_r²SCAN": {"guest's_neighbours_within_1.25_times_its_shortest_bonds_A": {"Rh": [2.49, 2.49, 2.57, 2.57, 2.57, 2.57, 2.71, 2.71, 2.8, 2.8, 2.88, 2.88]}, "widening_over_the_clean_boundary_A": -0.08, "grains'_slide_from_the_start_A": 0.0, "largest_change_in_a_distance_under_3.5_A_from_the_start_A": 0.12, "guest's_Bader_charge_e": -0.1}, "notes_on_the_results": {"doubts": ["In r²SCAN and PBEsol and LAK this cell or the clean one lacks the second, refined self-consistent run, so their difference is less sure."]}}], "the_boundary": {"about": "In r²SCAN, for the clean boundary in the periodic bicrystal. A bond joins atoms within 3.24 Å. An atom is disturbed if its neighbours lie, as a root mean square, over a tenth of the shortest bond from their places in either grain. So small an energy is sensitive to the k-points. ", "lattice_constants_A": [3.801, 3.801, 3.801], "energy_J_m2": 0.133, "excess_volume_A3_per_A2": 0.0, "repeat's_area_A2": 6.3, "the_boundary's_plane_is": "a mirror", "disturbed_atoms_per_nm2": 16.0, "net_bonds_missing_per_nm2": 0.0, "shortest_distances_A": {"bicrystal": {"Rh–Rh": 2.68}, "bulk": {"Rh–Rh": 2.69}}}, "structure_at_5.33_guests_per_nm2": {"guest's_place_among_the_atoms_between_counted_from_0": 14, "repeat_in_the_plane_A": [[4.0312, 2.3274, 0.0], [-4.0312, 2.3274, 0.0]], "lower_crystal": {"fills_the_heights_below_A": 3.292, "vectors_A": [[1.3437, -2.3274, 0.0], [2.6874, 0.0, 0.0], [1.3437, -0.7758, 2.1943]], "atoms_A": [["Rh", 2.014, 1.168, 6.583]]}, "atoms_between_A": [["Rh", 0.671, 1.946, 4.392], ["Rh", 3.361, 1.941, 4.394], ["Rh", -2.02, 1.941, 4.394], ["Rh", 2.014, 1.168, 6.58], ["Rh", -0.672, 1.168, 6.58], ["Rh", 0.671, 3.497, 6.606], ["Rh", -0.676, 2.716, 8.776], ["Rh", 2.018, 2.716, 8.776], ["Rh", 0.671, 0.391, 8.779], ["Rh", 0.671, 1.941, 10.964], ["Rh", -2.034, 1.915, 10.985], ["Rh", -0.655, 4.242, 10.986], ["Rh", -0.661, 1.174, 13.126], ["Rh", 2.003, 1.174, 13.126], ["P", 0.671, 3.723, 13.125], ["Rh", -0.655, 4.241, 15.266], ["Rh", -2.034, 1.914, 15.266], ["Rh", 0.671, 1.94, 15.288], ["Rh", 0.671, 0.39, 17.472], ["Rh", -0.676, 2.715, 17.475], ["Rh", 2.018, 2.715, 17.475], ["Rh", 0.671, 3.496, 19.646], ["Rh", 2.014, 1.167, 19.672], ["Rh", -0.672, 1.167, 19.672], ["Rh", 0.671, 1.944, 21.859], ["Rh", -2.019, 1.94, 21.857], ["Rh", 3.361, 1.94, 21.857]], "upper_crystal": {"fills_the_heights_above_A": 22.959, "vectors_A": [[-1.3437, 2.3274, 0.0], [-2.6874, 0.0, 0.0], [-1.3437, 0.7758, 2.1943]], "atoms_A": [["Rh", 2.015, 1.166, 19.668]]}}, "run_times": ["r²SCAN relaxation between two leads, in our DFT code, 2 runs (15 to 45 atoms): 10 to 178 s each on 16 vCPUs (AMD EPYC, Intel Xeon 6975P-C).", "r²SCAN relaxation of a bicrystal and its third vector, in our DFT code, 2 runs (144 atoms): 47 to 201 s each on 32 vCPUs (AMD EPYC 9755).", "r²SCAN relaxation between two leads, in our DFT code, 2 runs (75 to 180 atoms): 801 to 975 s each on 32 vCPUs (Intel Xeon).", "r²SCAN transmission in our DFT code, 2 runs (115 to 276 atoms): 121 to 517 s each on one H100.", "PBEsol transmission in our DFT code, 2 runs (115 to 276 atoms): 100 to 436 s each on one H100.", "LAK transmission in our DFT code, 2 runs (115 to 276 atoms): 133 to 402 s each on one H100.", "r²SCAN transmission in our DFT code, 2 runs (23 to 69 atoms): 173 to 656 s each on 16 vCPUs (AMD EPYC, AMD EPYC 9755).", "PBEsol transmission in our DFT code, 2 runs (23 to 69 atoms): 87 to 878 s each on 16 vCPUs (AMD EPYC).", "LAK transmission in our DFT code, 2 runs (23 to 69 atoms): 253 to 738 s each on 16 vCPUs (AMD EPYC, Intel Xeon 6975P-C).", "r²SCAN relaxation of a bicrystal and its third vector, in our DFT code, 4 runs (36 to 60 atoms): 12 to 149 s each on 16 vCPUs (Intel Xeon, Intel Xeon 6975P-C)."]}